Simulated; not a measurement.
{"formula": "PbZrGeO5", "space_group": "C2/c", "property": "spin–orbit splittings at the band edges", "method": {"name": "r²SCAN with spin–orbit coupling", "program": "dft", "known_error": "In our tests on 11 semiconductors with no atom heavier than tellurium, r²SCAN's split-off energies were typically 5% under the measured ones (in Carrier and Wei, arXiv:cond-mat/0403409), while its gaps are usually too narrow, and its spin splittings have had only one test against measurement (Sakano et al., arXiv:1205.3005)."}, "notes": ["The bands, and so the gap, were made self-consistent with spin–orbit coupling, with no atom moved.", "The crystal has an inversion, which with time reversal keeps every level twofold, so no band's spins are split.", "Coordinates of k are in the reciprocal axes of the conventional cell.", "The remaining notes are on the crystal's structure and ground state.", "The gap in r²SCAN is typically 20 to 30% too narrow, by our tests.", "With spin–orbit coupling a gap in r²SCAN is usually too narrow, so it needn't be nearer the real one than the gap without."], "structure": {"cell": {"a": 7.042, "b": 9.435, "c": 7.589, "beta": 113.99}, "sites": [["Pb", "4e", 0, 0.3218, 0.25], ["Zr", "4a", 0, 0, 0], ["Ge", "4e", 0, 0.6823, 0.25], ["O", "4e", 0, 0.0758, 0.25], ["O", "8f", 0.0998, 0.2091, 0.6165], ["O", "8f", 0.1914, 0.4281, 0.9127]], "relaxed_in": "r²SCAN", "starting_structure": "a calculated one from the Alexandria database"}, "values": {"r²SCAN_gap_without_the_coupling_eV": 3.55, "r²SCAN_gap_with_the_coupling_eV": 3.28, "valence_top_at": "Γ", "conduction_bottom_at": "near k = (0.35, 0.04, −0.42)", "valence_spin_splitting_meV": 0, "valence_spin_splitting_coefficient_α_eV_Å": 0, "conduction_spin_splitting_meV": 0, "conduction_spin_splitting_coefficient_α_eV_Å": 0}, "ground_state": {"method": "r²SCAN", "program": "dft", "energy_above_hull_meV_per_atom": 21, "magnetic_order": "none"}, "notes_on_the_results": {"notes": ["Without the coupling, neither edge is a threefold level that lies clear of the other bands, so no split-off energy is given."]}, "run_times": {"this_property": ["r²SCAN+SOC single point with band energies (16 atoms, 45 k-points, with a search for the band edges over many further k-points): 19 s on 16 vCPUs (Intel Xeon)."]}}